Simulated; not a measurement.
{"material": "amorphous La₀.₆Hf₀.₄O₁.₇ on 4H-SiC", "family": "amorphous insulators on GaN and silicon carbide", "design": {"channel": "4H-SiC", "host": "La", "guest": "Hf", "share": 0.4, "nitrogen": 0}, "what": "one cell of amorphous La₀.₆Hf₀.₄O₁.₇", "formula": "Hf15La22O63", "method": "Quenched from the melt with the learned potential PET-MAD, which also gave the vibrations, and relaxed with its cell in r²SCAN (our DFT code). The gap with vibrations is from one snapshot, so its difference from the gap at rest is noisy. A gap is at Γ. It passes over one filled level for every 20 anions, and up to as many empty ones that are spread over fewer than ten atoms. The optical permittivity is from r²SCAN in VASP.", "check_against_measurements": {"summary": "Barriers for holes were compared with 18 photoemission values from three groups, mostly of simple oxides on GaN. A change of insulator within one group's values was 0.63 eV off, against 1.03 eV for predicting no change, but among the metal oxides alone it was hardly better than predicting no change. Barriers for electrons failed the same check (1.6 eV off, no better than no change), and oxynitrides, the interface's own dipole and the other properties are unchecked.", "properties": {"barrier for holes": {"bar": "missed, with an error in a change of 0.63 eV, where 0.5 was allowed and predicting no change gives 1.03", "least_change_taken_as_resolved": "0.65 eV"}}, "failed": {"barrier for electrons": "an error in a change of 1.63 eV, against a bar of 0.50 and 1.60 for predicting no change"}}, "known_limit": "Against 12 measured cases on GaN and SiC, ten of this method's conduction edges were within about 0.8 eV, as often high as low. MgO's was about 3 eV too low, and that of an oxide of Al and Ti 1.5 eV too high. So a change in the barrier for electrons between insulators was no better than predicting none.", "caveats": ["By our own rule, a cell is partly crystallised if its cations' strongest Bragg peak is over half a perfect crystal's. Glassy ones have 0.15 to 0.4 of it, and some lie between.", "The hybrid's gaps of these glasses can miss those of real films by about 2 eV either way. Silica's is 9.9 eV against a measured 8.9 (Afanas'ev and Stesmans, 2000), and MgO's barriers on GaN are 2.3 eV for holes and 0.1 for electrons, against a measured 1.2 and 2.8 (Supardan and colleagues, 2019)."], "quench_ps": 13.8, "partly_crystallised": false, "density_g_cm3": 7.178, "optical_permittivity_zz": 4.15, "gap_ev": {"r2scan": 4.139, "hse06": 5.164, "dielectric_dependent_pbe0": 5.83, "dielectric_dependent_pbe0_with_vibrations": 5.612}, "cations": {"Hf": {"anions_around": 5.8, "median_bond_angstrom": 2.079}, "La": {"anions_around": 6.773, "median_bond_angstrom": 2.474}}, "largest_force_left_ev_angstrom": 0.027, "structure_from_learned_potential": {"lattice_angstrom": [[11.596, 0.0, 0.0], [0.0, 11.596, 0.0], [0.0, 0.0, 11.596]], "sites_fractional": [["O", 0.4501, 0.5046, 0.7293], ["Hf", 0.9983, 0.1065, 0.3179], ["La", 0.5277, 0.932, 0.5362], ["Hf", 0.0263, 0.486, 0.1454], ["O", 0.8853, 0.5093, 0.2608], ["O", 0.988, 0.427, 0.7893], ["O", 0.3741, 0.148, 0.1637], ["Hf", 0.8914, 0.9057, 0.4933], ["Hf", 0.0038, 0.9766, 0.7258], ["La", 0.7607, 0.169, 0.4893], ["O", 0.7274, 0.8375, 0.5527], ["O", 0.1297, 0.7042, 0.3936], ["Hf", 0.9658, 0.0246, 0.0015], ["La", 0.6643, 0.8297, 0.1454], ["O", 0.9693, 0.2263, 0.4541], ["O", 0.4322, 0.0728, 0.8847], ["O", 0.8867, 0.9799, 0.8507], ["O", 0.3255, 0.8592, 0.9715], ["La", 0.667, 0.4346, 0.6571], ["O", 0.0806, 0.6442, 0.1228], ["La", 0.5, 0.5646, 0.9327], ["Hf", 0.955, 0.6961, 0.9751], ["O", 0.0805, 0.1284, 0.7158], ["O", 0.9064, 0.5216, 0.0214], ["O", 0.6583, 0.702, 0.3184], ["La", 0.9884, 0.6117, 0.6796], ["O", 0.2775, 0.2339, 0.567], ["La", 0.4669, 0.6289, 0.3454], ["O", 0.2984, 0.5383, 0.2569], ["La", 0.0218, 0.8037, 0.2477], ["O", 0.5816, 0.6395, 0.5585], ["O", 0.991, 0.4645, 0.5101], ["La", 0.8232, 0.3762, 0.8971], ["O", 0.1133, 0.0814, 0.9579], ["O", 0.6064, 0.9309, 0.7829], ["O", 0.1345, 0.3902, 0.0531], ["O", 0.415, 0.3786, 0.0057], ["Hf", 0.4107, 0.6493, 0.6295], ["O", 0.2166, 0.8579, 0.211], ["O", 0.3716, 0.5167, 0.5107], ["O", 0.3975, 0.7659, 0.4928], ["La", 0.2017, 0.842, 0.5197], ["La", 0.2249, 0.7633, 0.8328], ["O", 0.3404, 0.9995, 0.5597], ["O", 0.5032, 0.9439, 0.0861], ["O", 0.8093, 0.2769, 0.6835], ["Hf", 0.363, 0.3729, 0.6299], ["O", 0.0822, 0.6286, 0.8655], ["O", 0.8751, 0.7145, 0.8258], ["Hf", 0.7554, 0.2016, 0.1357], ["O", 0.8393, 0.0249, 0.3801], ["O", 0.4956, 0.6591, 0.1345], ["La", 0.7254, 0.5471, 0.1583], ["O", 0.4012, 0.3046, 0.3452], ["O", 0.1993, 0.4336, 0.6615], ["O", 0.7076, 0.0286, 0.1617], ["O", 0.6191, 0.2815, 0.8308], ["O", 0.8535, 0.1692, 0.9942], ["O", 0.5867, 0.1878, 0.0548], ["Hf", 0.9182, 0.382, 0.3763], ["O", 0.3055, 0.6002, 0.9427], ["O", 0.3594, 0.2865, 0.7879], ["O", 0.0494, 0.9583, 0.4151], ["O", 0.1729, 0.922, 0.7264], ["O", 0.4915, 0.0145, 0.3494], ["La", 0.282, 0.0986, 0.7285], ["La", 0.2438, 0.0116, 0.0947], ["La", 0.0268, 0.2993, 0.6392], ["La", 0.1811, 0.5248, 0.4349], ["O", 0.7485, 0.3729, 0.439], ["Hf", 0.4878, 0.898, 0.9119], ["La", 0.1931, 0.4476, 0.8691], ["O", 0.7357, 0.3673, 0.0826], ["Hf", 0.5653, 0.3392, 0.3777], ["O", 0.6837, 0.5335, 0.8392], ["Hf", 0.533, 0.0811, 0.1916], ["O", 0.0318, 0.851, 0.9964], ["O", 0.8809, 0.7577, 0.402], ["Hf", 0.7366, 0.6869, 0.4741], ["O", 0.4409, 0.757, 0.7726], ["O", 0.0829, 0.4066, 0.2932], ["La", 0.2976, 0.3475, 0.1755], ["O", 0.8366, 0.7342, 0.1045], ["O", 0.9945, 0.8315, 0.62], ["O", 0.6231, 0.0907, 0.5995], ["O", 0.5277, 0.3356, 0.5501], ["O", 0.8733, 0.0319, 0.6206], ["O", 0.8012, 0.5984, 0.6104], ["La", 0.7199, 0.0981, 0.7747], ["O", 0.5805, 0.4772, 0.2883], ["O", 0.9852, 0.0066, 0.1735], ["O", 0.2343, 0.6792, 0.6442], ["La", 0.6952, 0.7424, 0.7662], ["La", 0.2927, 0.6947, 0.1234], ["Hf", 0.4837, 0.2413, 0.9225], ["O", 0.8872, 0.2395, 0.2491], ["O", 0.6047, 0.7703, 0.9524], ["O", 0.6348, 0.2093, 0.2886], ["O", 0.1604, 0.1459, 0.277], ["La", 0.3169, 0.13, 0.4003]]}, "structure_after_r2scan": {"lattice_angstrom": [[11.481, -0.052, 0.153], [-0.052, 11.738, -0.335], [0.153, -0.335, 11.583]], "sites_fractional": [["O", 0.4506, 0.5094, 0.7278], ["Hf", 0.9917, 0.1063, 0.3143], ["La", 0.5352, 0.9275, 0.4941], ["Hf", 0.0248, 0.4846, 0.1482], ["O", 0.8826, 0.5056, 0.2669], ["O", 0.9927, 0.4219, 0.788], ["O", 0.357, 0.1589, 0.0984], ["Hf", 0.9038, 0.9239, 0.5146], ["Hf", 0.0204, 0.9957, 0.7573], ["La", 0.7603, 0.1764, 0.5105], ["O", 0.7368, 0.8503, 0.5747], ["O", 0.1413, 0.7099, 0.3858], ["Hf", 0.9113, 0.9913, 0.0073], ["La", 0.6492, 0.8356, 0.1532], ["O", 0.9699, 0.2308, 0.4505], ["O", 0.4309, 0.0721, 0.8742], ["O", 0.8603, 0.9431, 0.8456], ["O", 0.3184, 0.8659, 0.9843], ["La", 0.6668, 0.456, 0.6487], ["O", 0.0802, 0.6408, 0.1311], ["La", 0.5032, 0.5737, 0.9309], ["Hf", 0.9532, 0.6813, 0.9849], ["O", 0.1044, 0.1392, 0.7214], ["O", 0.9062, 0.5128, 0.0269], ["O", 0.64, 0.7528, 0.3521], ["La", 0.9949, 0.5961, 0.69], ["O", 0.282, 0.2355, 0.5548], ["La", 0.474, 0.6229, 0.351], ["O", 0.3047, 0.5371, 0.2595], ["La", 0.0189, 0.8089, 0.2537], ["O", 0.5848, 0.6405, 0.5638], ["O", 0.9949, 0.4619, 0.5115], ["La", 0.8194, 0.3661, 0.8878], ["O", 0.0608, 0.0438, 0.9292], ["O", 0.6083, 0.9318, 0.7981], ["O", 0.1331, 0.3874, 0.0501], ["O", 0.4084, 0.3862, 0.0076], ["Hf", 0.4118, 0.6525, 0.6327], ["O", 0.2082, 0.8722, 0.2086], ["O", 0.3729, 0.511, 0.51], ["O", 0.3995, 0.7614, 0.4986], ["La", 0.1999, 0.8415, 0.5301], ["La", 0.2206, 0.7662, 0.8415], ["O", 0.3433, 0.9931, 0.5414], ["O", 0.5149, 0.9625, 0.0823], ["O", 0.8025, 0.2956, 0.6793], ["Hf", 0.3656, 0.374, 0.627], ["O", 0.0884, 0.621, 0.8747], ["O", 0.8793, 0.6917, 0.8365], ["Hf", 0.7591, 0.1958, 0.1241], ["O", 0.8412, 0.0267, 0.393], ["O", 0.5076, 0.6657, 0.1486], ["La", 0.7277, 0.5396, 0.1547], ["O", 0.4254, 0.2558, 0.3038], ["O", 0.2028, 0.4329, 0.6642], ["O", 0.7636, 0.0105, 0.1113], ["O", 0.6159, 0.2706, 0.8433], ["O", 0.8454, 0.1627, 0.9685], ["O", 0.5909, 0.1834, 0.0534], ["Hf", 0.9212, 0.3789, 0.375], ["O", 0.3069, 0.6117, 0.9548], ["O", 0.3641, 0.2896, 0.7845], ["O", 0.0579, 0.9711, 0.4211], ["O", 0.1877, 0.9303, 0.7398], ["O", 0.4755, 0.0129, 0.3229], ["La", 0.3045, 0.0984, 0.7159], ["La", 0.1973, 0.0144, 0.0817], ["La", 0.0396, 0.2933, 0.6346], ["La", 0.1823, 0.5347, 0.4365], ["O", 0.7493, 0.3631, 0.4328], ["Hf", 0.4817, 0.9031, 0.9182], ["La", 0.2042, 0.4489, 0.8747], ["O", 0.7424, 0.3587, 0.0836], ["Hf", 0.5764, 0.3276, 0.3682], ["O", 0.6843, 0.5237, 0.8415], ["Hf", 0.4994, 0.1121, 0.1822], ["O", 0.0191, 0.8376, 0.0097], ["O", 0.8895, 0.772, 0.4149], ["Hf", 0.7434, 0.7059, 0.4837], ["O", 0.4308, 0.7587, 0.7778], ["O", 0.087, 0.4084, 0.2902], ["La", 0.2861, 0.3446, 0.1761], ["O", 0.821, 0.7249, 0.1097], ["O", 0.0037, 0.8531, 0.635], ["O", 0.6158, 0.0774, 0.5968], ["O", 0.5292, 0.3321, 0.5367], ["O", 0.8885, 0.0555, 0.6418], ["O", 0.8062, 0.6117, 0.6091], ["La", 0.7115, 0.0921, 0.7832], ["O", 0.5904, 0.4713, 0.2959], ["O", 0.9953, 0.0036, 0.1693], ["O", 0.228, 0.6766, 0.6443], ["La", 0.7149, 0.7655, 0.7779], ["La", 0.2931, 0.7037, 0.1391], ["Hf", 0.4731, 0.2397, 0.9302], ["O", 0.8934, 0.2342, 0.2407], ["O", 0.5945, 0.7719, 0.9544], ["O", 0.6456, 0.1913, 0.2765], ["O", 0.1569, 0.1514, 0.2657], ["La", 0.2985, 0.1127, 0.396]]}, "run_times": ["r²SCAN and HSE06 on the channel's crystal in our DFT code (8 atoms): 8 s on 16 vCPUs (Intel Xeon).", "melt, quench and vibrations of the glass with PET-MAD, 6 runs (100 atoms): 1,805 to 3,463 s each on 4 vCPUs (AMD EPYC).", "r²SCAN relaxation of the glass in our DFT code, 6 runs (100 atoms): 272 to 474 s each on 16 vCPUs (AMD EPYC, Intel Xeon).", "levels of the glass in our DFT code, once with HSE06 and twice with dielectric-dependent PBE0, 6 runs (100 atoms): 453 to 999 s each on 16 vCPUs (AMD EPYC, Intel Xeon).", "melt and quench of the insulator on the channel with PET-MAD, 10 runs (269 atoms): 678 to 1,747 s each on 16 vCPUs (AMD EPYC, Intel Xeon).", "r²SCAN relaxation of the stack in our DFT code, 10 runs (365 atoms): 218 to 701 s each on 16 vCPUs (AMD EPYC, Intel Xeon)."]}